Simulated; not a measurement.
{"formula": "Y(SeO3)F", "space_group": "P2_1/m", "property": "surface energy and band edges", "of": {"face": "(0 1 0)", "termination": "O, with YSeOF at 1.23 Å beneath it as cut"}, "method": {"name": "r²SCAN on a slab", "program": "dft"}, "notes": ["The cut breaks 7.0 Y–O (2.29 Å) bonds per nm², for the two new faces together.", "The slab is bare and stoichiometric. A learned potential (PET-OMat) chose its cut and starting positions, from which r²SCAN relaxed it.", "The remaining notes are on the crystal's structure and ground state.", "A real form can lie above another if it is made at high pressure or temperature. DFT can also misrank two forms, as r²SCAN puts rutile above anatase, and hcp Co above bcc.", "The gap in r²SCAN is typically 20 to 30% too narrow, by our tests."], "caution": "Some of these results are doubtful; see the notes after them.", "structure": {"cell": {"a": 4.387, "b": 7.013, "c": 6.562, "beta": 95.62}, "sites": [["Y", "2e", 0.0397, 0.25, 0.1326], ["Se", "2e", 0.8175, 0.25, 0.6486], ["O", "2e", 0.0777, 0.25, 0.4796], ["O", "4f", 0.0564, 0.574, 0.1806], ["F", "2e", 0.5392, 0.25, 0.1412]], "relaxed_in": "r²SCAN", "starting_structure": "a calculated one from the Materials Project", "slab": {"atoms": 24, "thickness_A": 14.0, "surface_cell": {"a": 4.39, "b": 6.56, "gamma": 95.6}}}, "values": {"surface_energy_J_per_m2": null, "ionisation_energy_eV": null, "electron_affinity_eV": null}, "ground_state": {"method": "r²SCAN", "program": "dft", "energy_above_hull_meV_per_atom": 11, "magnetic_order": "none"}, "notes_on_the_results": {"notes": ["More than 3.5 Å below the face, neighbouring atoms move 0.5 Å against each other as the slab relaxes, so it may no longer be a piece of this crystal. So its figures are unreliable, and none is given as a value.", "The remaining notes are on the crystal's structure and ground state.", "Another structure of this formula, one from the Materials Project in space group P2_1/c, lies 7 meV per atom below the crystal."], "on_the_method": {"known_error": "None applies, since it gives no value."}}, "run_times": {"this_property": ["The learned potential PET-OMat, first guess at the structure, which DFT may not use (12 atoms): 9 s on 4 vCPUs (AMD EPYC).", "The learned potential PET-OMat, screening and relaxations of candidate slabs, 3 runs (at most 128 atoms): from 67 s (1 face) to 8.4 min (12 faces) on 16 vCPUs (AMD EPYC), summing to 12 min.", "r²SCAN relaxation in a fixed cell, 9 runs (cell with vacuum): from 10 s (24 atoms, 12 k-points, 5 steps) to 37 s (60 atoms, 9 k-points, 8 steps) on 16 vCPUs (AMD EPYC), summing to 3.2 min.", "r²SCAN single point, 7 runs (cell with vacuum): from 9 s (36 atoms, 15 k-points) to 24 s (60 atoms, 12 k-points) on 16 vCPUs (AMD EPYC), summing to 1.8 min.", "r²SCAN single point, 9 runs: from 7 s (12 atoms, 60 k-points) to 29 s (36 atoms, 4 k-points, cell with vacuum) on 4 vCPUs (AMD EPYC), summing to 2.5 min.", "r²SCAN single point with band energies, 4 runs (cell with vacuum): from 26 s to 83 s (both of those: 36 atoms, 15 k-points, bands at 26 k-points) on 16 vCPUs, summing to 3.0 min.", "r²SCAN single point with band energies, 2 runs (12 atoms, bands at 1 k-point): 10 s (24 k-points) and 11 s (45 k-points) on 4 vCPUs (AMD EPYC).", "HSE06 single point with band energies (12 atoms, 24 k-points, bands at 3 k-points): 12 s on 16 vCPUs (AMD EPYC).", "HSE06 single point, 4 runs (cell with vacuum): from 1.9 min (24 atoms, 6 k-points) to 7.7 min (36 atoms, 4 k-points) on 16 vCPUs (AMD EPYC), summing to 19 min.", "Together these used 11 vCPU-hours.", "These runs were for 5 cuts of its faces together."]}}